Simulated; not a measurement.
{"material": "amorphous Hf₆₁Lu₂₉Si₁₀ oxide", "family": "amorphous high-κ oxides", "design": {"base": "Hf", "second": "Si", "second_percent": 10, "third": "Lu", "third_percent": 29, "fourth": null, "fourth_percent": 0, "nitrogen": 0}, "nominal_atomic_percent": {"Hf": 21.37, "Lu": 10.16, "O": 64.97, "Si": 3.5}, "method": "One cell of this glass, which learned potentials quenched from the melt and DFT then relaxed. One cell's values scatter about the glass's. Springs kept the hot anions from pairing. So fast a quench leaves more disorder than a real glass has, and the composition may really crystallise or unmix. VASP then calculated the cells in r²SCAN+rVV10 at one k-point, without spin. A cell counts as relaxed if no force is over 0.15 eV/Å. A learned potential proposes how the ions follow a strain or a field, and directions in which it slides are pinned. That can leave one cell's modulus a fifth too high. The moduli are Voigt's averages, an upper bound. Neighbours are counted within 1.32 times the cation's usual distance to its three nearest anions, and their means are over the cations. The mean bond length averages each kind of bond's median. The formation energy is from the elements' crystals and molecules, whose runs had their own cutoff and k-meshes, with no correction. The electrons' responses are plain r²SCAN's. The spectrum is of independent electrons on a finer mesh, with the empty bands raised by HSE06's shift. Tauc's line is fitted where α is 30,000 to 200,000 per cm, and no gap is given where it ends well below the cells' lowest transitions. The index is at 633 nm, from ε∞ in a finite field, with that spectrum's dispersion.", "check_against_measurements": {"summary": "Against measurements on dense films and bulk glasses of oxides and oxynitrides, this method's mean error, and its root-mean-square error in a change, were: density 1% low and 5% (45 cases); Young's modulus 18% low and 21% (29 cases); index 1% high and 3% (34 cases); dielectric constant κ 3% low and 37% (76 cases); Tauc gap 13% low and 23% (31 cases, and 1 with no value). Over amorphous materials of all sorts, they were 1% high and 2% for 50 bond lengths, and 1% high and 13% for 53 coordination numbers. No formation energy or thermal conductivity was compared.", "properties": {"density": {"bar": "met", "least_change_taken_as_resolved": "12%"}, "Young's modulus": {"bar": "missed, with an error in a change of 21% (23% among films), against a bar of 11% and 64% for predicting no change", "least_change_taken_as_resolved": "26%"}, "refractive index": {"bar": "missed, with an error in a change of 4.1% among films, against a bar of 3.5% and 19% for predicting no change", "least_change_taken_as_resolved": "7%"}, "dielectric constant κ": {"bar": "missed, with an error in a change of 37% (45% among films), against a bar of 15% and 90% for predicting no change", "least_change_taken_as_resolved": "57%"}, "Tauc gap": {"bar": "missed, with an error in a change of 23%, against a bar of 9% and 39% for predicting no change", "least_change_taken_as_resolved": "26%"}, "mean bond length": {"bar": "missed, with an error in a change of 2.7% among films, against a bar of 2% and 22% for predicting no change", "least_change_taken_as_resolved": "4%"}, "mean coordination number": {"bar": "missed, with an error in a change of 13% (15% among films), against a bar of 10% and 69% for predicting no change", "least_change_taken_as_resolved": "17%"}}}, "atoms_in_the_cell": {"Hf": 21, "Lu": 10, "O": 63, "Si": 3}, "density_g_per_cm3": 8.989, "youngs_modulus_gpa": 150.536, "mean_coordination": 6.147, "mean_bond_length_angstrom": 2.121, "formation_energy_ev_per_atom": -3.687, "static_dielectric_constant": 15.973, "refractive_index": 2.025, "tauc_gap_ev": 5.318, "bulk_modulus_gpa": 132.418, "shear_modulus_gpa": 57.433, "electronic_dielectric_constant": 3.989, "hse06_gap_between_levels_at_gamma_ev": 4.626, "failures": [], "structure_from_the_learned_potential": {"cubic_cell_side_angstrom": 10.724, "positions_angstrom": {"Hf": [[4.867, 3.483, 5.854], [4.045, 10.715, 7.264], [6.094, 10.254, 3.952], [7.719, 7.584, 3.003], [4.806, 2.626, 9.333], [2.927, 10.665, 10.511], [10.06, 10.645, 4.069], [6.603, 4.827, 0.308], [5.13, 7.664, 8.619], [9.722, 4.76, 4.727], [1.474, 2.696, 9.22], [1.026, 2.007, 1.81], [0.406, 7.555, 4.059], [10.527, 9.194, 1.108], [2.948, 10.014, 3.021], [8.828, 2.726, 10.331], [8.071, 7.402, 10.112], [2.346, 5.003, 3.772], [10.508, 5.286, 0.932], [9.737, 2.46, 7.136], [6.806, 4.61, 3.676]], "Lu": [[4.506, 2.137, 2.243], [3.045, 5.148, 0.216], [8.145, 1.871, 2.514], [2.131, 7.626, 9.202], [4.352, 7.164, 5.606], [8.171, 7.956, 6.497], [4.768, 7.518, 1.855], [6.361, 10.489, 0.476], [7.243, 4.987, 7.664], [1.763, 1.946, 5.335]], "O": [[3.092, 3.804, 9.213], [1.293, 0.642, 3.694], [1.131, 1.248, 10.579], [6.613, 4.606, 5.658], [6.356, 6.94, 6.959], [9.519, 8.72, 3.085], [9.248, 1.23, 8.89], [10.193, 0.373, 2.005], [4.774, 1.14, 0.116], [1.254, 8.793, 2.601], [3.158, 1.251, 8.861], [4.807, 3.833, 0.367], [0.422, 5.745, 2.924], [6.566, 8.733, 9.865], [1.366, 9.244, 10.593], [9.21, 9.44, 10.033], [7.042, 3.35, 9.613], [5.991, 0.255, 5.928], [6.988, 3.617, 1.853], [10.579, 10.156, 7.802], [6.837, 6.673, 1.17], [4.226, 0.558, 3.844], [8.125, 0.316, 4.033], [8.714, 7.006, 8.325], [1.22, 8.025, 7.395], [7.974, 1.139, 0.447], [7.209, 8.581, 4.686], [3.633, 6.728, 7.789], [5.31, 3.226, 3.886], [5.395, 3.759, 7.768], [3.689, 9.404, 9.051], [3.41, 5.775, 2.252], [1.362, 3.776, 0.69], [8.49, 3.353, 4.085], [7.755, 1.988, 6.903], [0.817, 3.963, 4.884], [2.446, 3.044, 3.068], [8.517, 5.729, 3.202], [6.236, 0.878, 2.402], [1.056, 2.348, 7.329], [5.782, 0.848, 8.338], [9.658, 6.781, 5.277], [9.61, 7.368, 0.86], [7.981, 10.087, 7.606], [3.758, 1.865, 6.255], [10.292, 3.438, 9.101], [4.751, 8.914, 6.834], [3.89, 9.455, 1.269], [2.167, 6.948, 4.662], [2.734, 0.878, 1.648], [6.455, 6.097, 9.401], [1.12, 6.164, 10.481], [6.554, 9.052, 2.162], [0.084, 9.222, 5.369], [9.216, 4.316, 6.649], [2.149, 10.433, 6.446], [4.319, 8.698, 3.841], [3.653, 4.927, 5.325], [5.934, 6.466, 3.598], [10.264, 1.36, 5.502], [4.056, 6.996, 10.447], [9.848, 3.049, 1.416], [8.718, 5.024, 10.707]], "Si": [[9.263, 10.354, 8.694], [0.911, 9.437, 6.797], [6.934, 0.661, 7.174]]}}, "structure_relaxed_by_dft": {"cubic_cell_side_angstrom": 10.678, "positions_angstrom": {"Hf": [[4.893, 3.451, 5.828], [4.029, 10.665, 7.238], [6.046, 10.191, 3.95], [7.716, 7.534, 2.983], [4.758, 2.635, 9.275], [2.887, 10.632, 10.442], [10.002, 10.594, 4.075], [6.535, 4.805, 0.299], [5.114, 7.624, 8.557], [9.708, 4.738, 4.686], [1.449, 2.711, 9.182], [0.998, 1.995, 1.802], [0.425, 7.526, 4.033], [10.458, 9.171, 1.107], [2.932, 9.976, 2.991], [8.768, 2.727, 10.291], [8.033, 7.35, 10.074], [2.355, 4.98, 3.794], [10.405, 5.265, 0.978], [9.711, 2.472, 7.102], [6.811, 4.562, 3.645]], "Lu": [[4.474, 2.148, 2.198], [2.997, 5.125, 0.257], [8.102, 1.821, 2.499], [2.116, 7.574, 9.168], [4.427, 7.115, 5.528], [8.171, 7.932, 6.464], [4.768, 7.493, 1.824], [6.279, 10.424, 0.457], [7.256, 4.953, 7.638], [1.795, 1.914, 5.304]], "O": [[3.061, 3.83, 9.167], [1.283, 0.604, 3.665], [1.09, 1.249, 10.53], [6.629, 4.584, 5.622], [6.341, 6.899, 6.917], [9.497, 8.691, 3.082], [9.226, 1.244, 8.863], [10.114, 0.398, 2.004], [4.715, 1.162, 0.099], [1.26, 8.743, 2.573], [3.116, 1.265, 8.815], [4.752, 3.805, 0.386], [0.444, 5.711, 2.944], [6.535, 8.69, 9.796], [1.349, 9.21, 10.552], [9.16, 9.399, 10.008], [6.981, 3.339, 9.573], [5.968, 0.279, 5.905], [6.955, 3.576, 1.819], [10.558, 10.116, 7.803], [6.803, 6.644, 1.162], [4.172, 0.56, 3.868], [8.064, 0.295, 4.044], [8.693, 6.945, 8.293], [1.202, 7.966, 7.347], [7.913, 1.123, 0.417], [7.162, 8.526, 4.671], [3.616, 6.69, 7.744], [5.318, 3.196, 3.86], [5.375, 3.771, 7.736], [3.663, 9.37, 8.988], [3.434, 5.745, 2.279], [1.33, 3.753, 0.692], [8.484, 3.311, 4.064], [7.715, 2.022, 6.898], [0.838, 3.937, 4.88], [2.441, 3.025, 3.06], [8.53, 5.658, 3.09], [6.175, 0.848, 2.396], [1.065, 2.339, 7.296], [5.757, 0.838, 8.328], [9.577, 6.751, 5.201], [9.529, 7.34, 0.907], [7.96, 10.063, 7.575], [3.762, 1.868, 6.271], [10.221, 3.453, 9.048], [4.752, 8.881, 6.779], [3.929, 9.459, 1.239], [2.181, 6.929, 4.651], [2.692, 0.866, 1.629], [6.415, 6.078, 9.359], [1.071, 6.155, 10.484], [6.575, 9.002, 2.145], [0.044, 9.167, 5.37], [9.212, 4.322, 6.607], [2.141, 10.38, 6.398], [4.324, 8.659, 3.793], [3.678, 4.893, 5.31], [5.946, 6.424, 3.592], [10.232, 1.343, 5.486], [4.012, 6.972, 10.407], [9.782, 3.056, 1.417], [8.645, 5.017, 10.652]], "Si": [[9.231, 10.325, 8.675], [0.904, 9.391, 6.772], [6.906, 0.678, 7.156]]}}, "run_times": ["melt and quench on the learned potential PET-MAD-S 1.6 (with VASP's single points, to correct its pressure), 6 runs (97 to 100 atoms): 8,935 to 11,709 s each on 4 vCPUs (AMD EPYC).", "r²SCAN+rVV10 relaxation in VASP, 6 runs (97 to 100 atoms): 1,129 to 4,322 s each on 16 vCPUs (AMD EPYC).", "r²SCAN response to a field in VASP, 4 runs (97 to 100 atoms): 2,068 to 3,582 s each on 16 vCPUs (AMD EPYC).", "r²SCAN+rVV10 force constants in VASP, 4 runs (97 to 100 atoms): 780 to 1,662 s each on 16 vCPUs (AMD EPYC).", "r²SCAN+rVV10 elastic constants in VASP, 6 runs (97 to 100 atoms): 1,964 to 4,833 s each on 16 vCPUs (AMD EPYC).", "HSE06 levels in VASP, 4 runs (97 to 100 atoms): 347 to 593 s each on 16 vCPUs (AMD EPYC, Intel Xeon).", "r²SCAN optical spectrum in VASP, 4 runs (97 to 100 atoms): 1,273 to 1,512 s each on 16 vCPUs (AMD EPYC)."]}